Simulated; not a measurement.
{"formula": "CaMgSi2O6", "space_group": "C2/c", "property": "the electronic and static permittivities, Born charges and optical vibrations at Γ", "method": {"name": "the dielectric response, starting from the crystal as relaxed in r²SCAN+rVV10", "program": "our DFT code", "run_in": "r²SCAN+rVV10", "as_run": ["Our DFT code calculated the response to a field by perturbation theory in r²SCAN, and the vibrations at Γ from displacements in r²SCAN+rVV10, for the relaxed crystal."], "by_quantity": ["birefringence: r²SCAN, of the electrons alone, at long wavelengths; in size", "electronic permittivity: r²SCAN", "refractive index: r²SCAN, of the electrons alone, at long wavelengths"], "in_general": "Perturbation theory gives the electronic permittivity and, except in most magnets, the Born charges. Where it can't take the ground state's functional, another stands in. Harmonic vibrations give the ions' part. Against measurements, r²SCAN's electronic permittivity was typically 5% off (HSE06's 2%), at worst 31% high or 66% low, and the top frequency 3%. Across 120 crystals, r²SCAN's static permittivity was typically 4% off below 20, and 21% above. Our DFT code gives the electrons' response and force constants. A repeat uses VASP. Our own scripts take slopes where runs give only forces or Berry phases, impose symmetry and sum rules, find the modes, and apply Gonze and Lee's formulas."}, "notes": ["Our DFT code calculated the response to a field by perturbation theory in r²SCAN, and the vibrations at Γ from displacements in r²SCAN+rVV10, for the relaxed crystal."], "values": {"electronic_permittivity": "2.86 (in r²SCAN)", "static_permittivity": 7.9, "refractive_index": "1.692 (in r²SCAN)", "birefringence": "0.037 (in r²SCAN)", "lowest_optical_vibration_at_Γ_in_cm⁻¹": 117, "highest_vibration_at_Γ_without_the_longitudinal_shift_in_cm⁻¹": 1074, "highest_vibration_at_Γ_with_the_longitudinal_shift_in_cm⁻¹": 1141}, "structure": {"cell": {"a": 9.723, "b": 8.865, "c": 5.239, "beta": 105.76}, "sites": [["Ca", "4e", 0, 0.1981, 0.25], ["Mg", "4e", 0, 0.5908, 0.25], ["Si", "8f", 0.2136, 0.094, 0.77], ["O", "8f", 0.1154, 0.4121, 0.1423], ["O", "8f", 0.1386, 0.2517, 0.6789], ["O", "8f", 0.1487, 0.019, 0.0055]], "relaxed_in": "r²SCAN+rVV10", "starting_structure": "a measured one from the Crystallography Open Database"}, "notes_on_the_results": {"notes": ["Electronic permittivity ε∞, with the ions held: 2.85 along b, and from 2.81 to 2.94 in the plane of a and c, with a mean of 2.86. Well below the gap and above the vibrations, the mean gives a refractive index of 1.692, and the birefringence is 0.037.", "Born charges in e, as means over directions: Ca +2.43, Mg +2.14, Si +3.17, O1 −1.79 (principal values −2.21, −1.62 and −1.54), O2 −1.78 (principal values −2.19, −1.76 and −1.40), O3 −1.88 (principal values −2.78, −1.46 and −1.41).", "Static permittivity, with the ions free and the cell held: 7.16 along b, and from 7.40 to 9.28 in the plane of a and c, with a mean of 7.95. Of the 5.08 that the ions add to the mean, 1.05 comes from the vibration at 138 cm⁻¹ (kinetic energy 56% Ca and 33% O), 0.79 from that at 450 cm⁻¹ (64% O, 23% Si and 14% Mg) and 0.42 from that at 307 cm⁻¹ (43% O, 42% Mg and 12% Si). The polar vibrations' mean frequency, weighted by what each adds and taken over inverse squares, is 241 cm⁻¹.", "Optical vibrations at Γ, without the longitudinal shift, run from 117 to 1074 cm⁻¹, and number 57. The lowest one's kinetic energy is 73% Ca, 14% Si and 12% O, and the highest one's 57% O and 43% Si. With the field that a long polar wave brings, the highest frequency in any direction is 1141 cm⁻¹."]}, "run_times": {"this_calculation": ["Our DFT code, r²SCAN+rVV10 finite-difference Γ-point phonons with their ground state (20 atoms, 45 k-points): 18 min on 16 vCPUs (AMD EPYC).", "Our DFT code, r²SCAN DFPT permittivity and Born charges with their ground state (20 atoms, 45 k-points): 40 s on 16 vCPUs (AMD EPYC).", "Together these used 5.0 vCPU-hours."]}}